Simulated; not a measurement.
{"formula": "V3MoRh4", "space_group": "Pmma", "property": "magnetic moments under pressure", "method": {"name": "r²SCAN, from cells of slightly less and more volume with the shape and atoms relaxed, at 0 K", "program": "dft", "known_error": "In our tests of r²SCAN on three strongly magnetic metals, the net moment's fall with pressure was within 12% of the measured one in two of them, but three times too small in YFe₂, and in 29 crystals whose d ln m/d ln V was 1 or more, another meta-GGA found no magnetic order in half, and typically differed by a factor of two in the rest."}, "notes": ["The remaining notes are on the crystal's structure and ground state.", "r²SCAN can give a metal moments that are too large, or that the real one lacks, and can choose the wrong order."], "caution": "Some of these results are doubtful; see the notes after them.", "structure": {"cell": {"a": 8.704, "b": 5.459, "c": 4.637}, "sites": [["V", "2a", 0, 0, 0], ["V", "2e", 0.25, 0, 0.3546], ["V", "2f", 0.25, 0.5, 0.3519], ["Mo", "2b", 0, 0.5, 0], ["Rh", "4h", 0, 0.2479, 0.5], ["Rh", "4k", 0.25, 0.2458, 0.8555]], "relaxed_in": "r²SCAN", "starting_structure": "a calculated one from the Alexandria database"}, "values": {"log_moment_slope_with_log_volume": null, "hydrostatic_bulk_modulus_GPa": 235}, "ground_state": {"method": "r²SCAN", "program": "dft", "energy_above_hull_meV_per_atom": 51, "magnetic_order": "antiferromagnetic", "kind_of_order_is_decided_in_this_method": false}, "notes_on_the_results": {"notes": ["With 2% less and more volume (steps of 0.02 in ln V), and the shape and atoms relaxed, in the same magnetic order, the pressure changes by +5.17 and −4.21 GPa, which is a bulk modulus of 235 GPa. Each 1% of volume changes a by 0.32%, b by 0.37% and c by 0.31%.", "The integral of the spin density's size, which is 0.32 μB per atom, changes by +3.35% when squeezed and by +40.04% when stretched. Those make no single slope, as where the spin state changes. The squeezed side alone gives a d ln m/d ln V of −1.67 and the stretched side 20.02, and neither counts as a result.", "Its elastic constants didn't settle whether the structure is mechanically stable, and these results are for it with its symmetry kept.", "The remaining notes are on the crystal's structure and ground state.", "The magnetic order is undecided, since the lowest states are too close to rank with confidence.", "In its magnetic order, a distortion shifts atoms by up to 0.04 Å, which is averaged out in the structure that is given."]}, "run_times": {"this_property": ["r²SCAN relaxation in a fixed cell, 8 runs (32 atoms, 240 k-points, spin-polarised): from 6.8 min (5 steps) to 27 min (7 steps) on 16 vCPUs (Intel Xeon), summing to 1.8 h."]}}